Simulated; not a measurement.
{"formula": "LiBa3RhO6", "space_group": "C2/c", "property": "electric field gradients and quadrupole couplings", "method": {"name": "r²SCAN", "program": "dft", "known_error": "In our tests on 74 crystals, none a known magnet or with a U, 83 quadrupole couplings lay typically 10% from the measured ones, but small ones can be far off, and in four salts with nearly degenerate d orbitals Fe's Mössbauer splittings were mostly 1.6 to 3 times too large."}, "notes": ["The gradients are for atoms at rest. Vzz is the tensor's principal value of largest size. A coupling is the size of eQVzz/h, for the isotope's tabulated quadrupole moment Q (Stone, IAEA, INDC(NDS)-0833, 2021). A site's number counts its element's sites in the structure's order.", "The gradients are those of the magnetic state, whose order, uneven filling of the orbitals or slight distortion can give a site a gradient or an asymmetry that the structure's symmetry forbids. Where it makes a site's atoms differ, the largest is given. An NQR line leaves out the hyperfine field of that order, which would split it.", "The remaining notes are on the crystal's structure and ground state.", "r²SCAN can choose the wrong magnetic order, or give one to a crystal that really has none."], "caution": "Some of these results are doubtful; see the notes after them.", "values": {"sites": {"Li": {"Vzz_1e21_V_per_m2": -0.17, "asymmetry": 0.68, "Vzz_axis": "at 47° to its shortest bond (to O)", "isotope": "7Li", "quadrupole_coupling_size_MHz": 0.165, "highest_NQR_line_MHz": 0.088}, "Ba1": {"Vzz_1e21_V_per_m2": 11.3, "asymmetry": 0.91, "isotope": "137Ba", "quadrupole_coupling_size_MHz": 64.7, "highest_NQR_line_MHz": 36.6}, "Ba2": {"Vzz_1e21_V_per_m2": 11.9, "asymmetry": 0.83, "isotope": "137Ba", "quadrupole_coupling_size_MHz": 68.1, "highest_NQR_line_MHz": 37.8}, "Rh": {"Vzz_1e21_V_per_m2": 13.1, "asymmetry": 0.17}, "O1": {"Vzz_1e21_V_per_m2": 6.11, "asymmetry": 0.14, "isotope": "17O", "quadrupole_coupling_size_MHz": 3.79, "highest_NQR_line_MHz": 1.13}, "O2": {"Vzz_1e21_V_per_m2": 8.86, "asymmetry": 0.39, "isotope": "17O", "quadrupole_coupling_size_MHz": 5.49, "highest_NQR_line_MHz": 1.6}, "O3": {"Vzz_1e21_V_per_m2": 8.99, "asymmetry": 0.35, "isotope": "17O", "quadrupole_coupling_size_MHz": 5.56, "highest_NQR_line_MHz": 1.63}}}, "structure": {"cell": {"a": 9.48, "b": 10.123, "c": 7.079, "beta": 93.71}, "sites": [["Li", "4e", 0, 0.7376, 0.25], ["Ba", "4e", 0, 0.3925, 0.25], ["Ba", "8f", 0.1841, 0.0714, 0.3952], ["Rh", "4c", 0.25, 0.25, 0], ["O", "8f", 0.0794, 0.1584, 0.0552], ["O", "8f", 0.1313, 0.4054, 0.9118], ["O", "8f", 0.2207, 0.1842, 0.7305]], "relaxed_in": "r²SCAN", "starting_structure": "a guess, made by putting other elements into another crystal's structure, and relaxing or resizing it with learned potentials"}, "ground_state": {"method": "r²SCAN", "program": "dft", "energy_above_hull_meV_per_atom": 0, "magnetic_order": "ferromagnetic", "kind_of_order_is_decided_in_this_method": false}, "notes_on_the_results": {"notes": ["Where the asymmetry is near 1, Vzz's sign and axis say little.", "The remaining notes are on the crystal's structure and ground state.", "The crystal's relaxation began in space group R-3c with 22 atoms in the primitive cell, and didn't keep that symmetry.", "The magnetic order is undecided, since the lowest states are too close to rank with confidence.", "Without a U, the gap in r²SCAN of a compound with moments on an open d shell can be several times too narrow.", "The ground state leaves out spin–orbit coupling, which is strong on Rh, and can change or remove the moments, and with them the order and any gap."]}, "run_times": {"this_property": ["r²SCAN single point with electric field gradients, 2 runs (44 atoms, spin-polarised): 2.2 min (90 k-points) and 3.9 min (160 k-points) on 16 vCPUs (Intel Xeon)."]}}